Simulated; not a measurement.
{"formula": "PtTe", "space_group": "R-3m", "property": "sound speeds, the Debye temperature, and rough estimates of the thermal conductivity", "method": {"name": "Christoffel's equation for sound, starting from the crystal as relaxed in r²SCAN", "program": "dft", "run_in": "r²SCAN", "by_quantity": ["Debye temperature, longitudinal speed of sound, transverse speed of sound: r²SCAN, from the elastic constants"], "in_general": "The elastic constants, from strained cells in the ground state's own method, give the speeds and the Debye temperature. Cahill's model gives the conductivity of a glass, and Slack's formula a rough one for the crystal, with no scattering calculated and the anharmonicity guessed from Poisson's ratio. In our test on 51 measured crystals, with r²SCAN's elastic constants, Slack's was typically off by a factor of 2.6, either way. The ground state's own program gives the stresses. Our own scripts fit the elastic constants to them, and apply the published formulas.", "caveats": ["r²SCAN has no long-range dispersion forces, so any speed that rests on contacts between neutral layers, chains or molecules is unsure."]}, "notes": ["r²SCAN has no long-range dispersion forces, so any speed that rests on contacts between neutral layers, chains or molecules is unsure."], "caution": "Some of these results are doubtful; see the notes after them.", "structure": {"cell": {"a": 3.979, "c": 20.671}, "sites": [["Pt", "6c", 0, 0, 0.1307], ["Te", "6c", 0, 0, 0.4044]], "relaxed_in": "r²SCAN", "starting_structure": "a measured one from the Crystallography Open Database"}, "values": {"longitudinal_sound_speed_of_a_polycrystal_in_km/s": 2.79, "shear_sound_speed_of_a_polycrystal_in_km/s": 1.48, "Debye_mean_of_the_sound_speeds_in_km/s": 1.59, "highest_sound_speed_in_any_direction_in_km/s": 3.49, "lowest_sound_speed_in_any_direction_in_km/s": 1.15, "acoustic_impedance_of_a_polycrystal_in_MRayl": 31.7, "Debye_temperature_from_the_elastic_constants_in_K": 165, "least_lattice_thermal_conductivity_at_300_K_by_Cahill's_model_in_W/(m_K)": 0.38, "lattice_thermal_conductivity_at_300_K_by_Slack's_formula_in_W/(m_K)": null}, "notes_on_the_results": {"notes": ["Sound, from the elastic constants by the DFT code's r²SCAN: in a polycrystal 2.79 km/s lengthwise and 1.48 in shear, from a bulk modulus of 55.4 GPa, a shear modulus of 24.8 GPa and a density of 11.34 g/cm³. Its acoustic impedance is 31.7 MRayl.", "The three waves' speeds in km/s are 3.45, 1.89 and 1.15 along a; 2.10, 1.36 and 1.36 along c. Over all directions they range from 1.15 to 3.49.", "Debye temperature: 165 K, from a mean speed of 1.59 km/s, which is over the single crystal's directions and weights the slowest waves most.", "Cahill's model gives 0.38 W/(m K) at 300 K for the conductivity that its lattice would have as a glass, which is roughly the least that it could have.", "In r²SCAN it is a metal, whose electrons carry and scatter heat, so Slack's estimate is left out.", "A strain moves atoms by up to 0.06 Å, so a constant may depend on the strain's size."]}, "run_times": {"this_calculation": ["r²SCAN relaxation in a fixed cell for the elastic constants, 5 runs (4 atoms, 19×19×19 k-mesh): from 29 s (3 steps) to 4.9 min (5 steps) on 16 vCPUs, summing to 12 min.", "r²SCAN single point for the elastic constants (4 atoms, 19×19×19 k-mesh): 20 s on 16 vCPUs (Intel Xeon).", "Together these used 3.3 vCPU-hours."]}}